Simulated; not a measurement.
{"formula": "Y2CuAu3", "space_group": "P4mm", "property": "electric field gradients and quadrupole couplings", "method": {"name": "r²SCAN", "program": "dft", "known_error": "These runs use's own PAW data, which differ from the ground state's."}, "notes": ["The gradients are for atoms at rest. Vzz is the tensor's principal value of largest size. A coupling is the size of eQVzz/h, for the isotope's tabulated quadrupole moment Q (Stone, IAEA, INDC(NDS)-0833, 2021). A site's number counts its element's sites in the structure's order.", "Spin–orbit coupling is left out, which can move the gradients at and beside Au. In our tests it moved some heavy elements' by next to nothing, and Bi's in Bi₂Se₃ by over half."], "caution": "Some of these results are doubtful; see the notes after them.", "values": {"sites": {"Y1": {"Vzz_1e21_V_per_m2": 0.67, "asymmetry": 0.0}, "Y2": {"Vzz_1e21_V_per_m2": -1.16, "asymmetry": 0.0}, "Cu": {"Vzz_1e21_V_per_m2": -1.01, "asymmetry": 0.0, "isotope": "63Cu", "quadrupole_coupling_size_MHz": 5.39, "highest_NQR_line_MHz": 2.7}, "Au1": {"Vzz_1e21_V_per_m2": -17.7, "asymmetry": 0.0, "Vzz_axis": "along c (along its bonds to Cu and Y)", "isotope": "197Au", "quadrupole_coupling_size_MHz": 234, "highest_NQR_line_MHz": 117}, "Au2": {"Vzz_1e21_V_per_m2": -4.73, "asymmetry": 0.0, "Vzz_axis": "along c (along its bonds to Au and Y)", "isotope": "197Au", "quadrupole_coupling_size_MHz": 62.6, "highest_NQR_line_MHz": 31.3}, "Au3": {"Vzz_1e21_V_per_m2": -11.4, "asymmetry": 0.0, "Vzz_axis": "along c (along its bonds to Au and Y)", "isotope": "197Au", "quadrupole_coupling_size_MHz": 151, "highest_NQR_line_MHz": 75.5}}}, "structure": {"cell": {"a": 3.684, "c": 8.908}, "sites": [["Y", "1a", 0, 0, 0], ["Y", "1b", 0.5, 0.5, 0.4967], ["Cu", "1a", 0, 0, 0.3265], ["Au", "1a", 0, 0, 0.6529], ["Au", "1b", 0.5, 0.5, 0.1747], ["Au", "1b", 0.5, 0.5, 0.8341]], "relaxed_in": "r²SCAN", "starting_structure": "a calculated one from the Open Quantum Materials Database"}, "ground_state": {"method": "r²SCAN", "program": "dft", "energy_above_hull_meV_per_atom": 55, "magnetic_order": "none"}, "notes_on_the_results": {"notes": ["By Löwdin's projections in the DFT code, Au1's d orbitals hold 9.62 electrons, and dxy + dx²−y² − (dxz + dyz)/2 − dz² is +0.01, with z along the axis of Vzz; Au2's d orbitals hold 9.63 electrons, and dxy + dx²−y² − (dxz + dyz)/2 − dz² is +0.03, with z along the axis of Vzz; Au3's d orbitals hold 9.63 electrons, and dxy + dx²−y² − (dxz + dyz)/2 − dz² is +0.02, with z along the axis of Vzz. These counts move charge from anions to cations, so they compare only between sites with like neighbours, and to about 0.03 electron. A positive imbalance makes Vzz more positive, but uneven p orbitals, which aren't counted, often outweigh it.", "The gradient at Au1, Au2 and Au3 is less sure than the known error says. Those of linear gold(I) were 11 to 38% too small, and those of square-planar gold(III) up to 1.9 mm/s off, most of all where the measured one is near zero.", "At Y1, Y2 and Cu, a coarser mesh of k-points may change the gradient by up to a quarter, or by 0.04 × 10²¹ V/m² where it is small."]}, "run_times": {"this_property": ["r²SCAN single point with electric field gradients (6 atoms, 3,388 k-points): 56 s on 4 vCPUs (Intel Xeon).", "r²SCAN single point with electric field gradients on a coarser k-mesh as a check (6 atoms, 1,440 k-points): 54 s on 4 vCPUs (Intel Xeon).", "r²SCAN single point (6 atoms, 726 k-points): 24 s on 4 vCPUs (AMD EPYC).", "Together these used 8.9 vCPU-minutes."]}}